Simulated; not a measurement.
{"formula": "SrSc4Te6", "space_group": "Cmcm", "property": "Bader charges", "method": {"name": "r²SCAN+rVV10, with Bader's analysis of the density", "program": "our DFT code", "known_error": "In our tests on over 100 crystals, our DFT code's and VASP's mean charges of an element differed by 0.01 e in the median, and by about 0.3 e at most, in perchlorates, where our DFT code's match a calculation with all the electrons."}, "notes": ["Sites are numbered by element in the order of the structure's list, and are given only where an element's atoms differ by 0.05 e or more.", "A Bader charge is not an oxidation state: in a salt it's usually smaller, and in an alloy it also counts how the atoms share the space.", "Our own script averages the atoms' charges, and gives any maximum of the density on a bond between two like atoms of a non-metal or metalloid to those atoms.", "Electrons between the atoms, as in an electride, count as an atom's unless the density has a maximum there.", "The values leave out spin–orbit coupling."], "values": {"mean_charges_e": {"Sr": 1.47, "Sc": 1.61, "Te": -1.32}, "charges_of_unlike_sites_e": {"Sc1": 1.64, "Sc2": 1.58, "Te1": -1.42, "Te2": -1.21, "Te3": -1.38, "Te4": -1.25}, "mean_basin_volumes_Å3": {"Sr": 19.8, "Sc": 12.3, "Te": 40.7}}, "structure": {"cell": {"a": 4.208, "b": 13.749, "c": 21.651}, "sites": [["Sr", "4c", 0, 0.1577, 0.25], ["Sc", "8f", 0, 0.0924, 0.6255], ["Sc", "8f", 0, 0.3595, 0.5371], ["Te", "4a", 0, 0, 0], ["Te", "4c", 0, 0.8373, 0.25], ["Te", "8f", 0, 0.2692, 0.0864], ["Te", "8f", 0, 0.4555, 0.6562]], "relaxed_in": "r²SCAN+rVV10", "starting_structure": "a calculated one from the Alexandria database"}, "ground_state": {"method": "r²SCAN+rVV10", "program": "our DFT code", "energy_above_hull_meV_per_atom": 59, "magnetic_order": "none"}, "run_times": {"this_property": ["Our DFT code, r²SCAN+rVV10 single point with Bader charges (22 atoms, 160 k-points): 52 s on 16 vCPUs (Intel Xeon)."]}}